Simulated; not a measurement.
{"step": "CH2CH* → C2H2* + H*", "face": "NiSi₂(111)", "about": "Part of a network of reactions for the thermal atomic layer deposition of NiSi2 on itself. The slab was cut from the crystal at rev-vdW-DF2's lattice (a = 5.437 Å), and is 10.9 Å thick, with its lowest 50% of atoms held and Si outermost. In rev-vdW-DF2 it had the lowest surface energy of 18 endings of 9 low-index faces that aren't polar, each in its smallest cell, at chemical potentials midway between those of the film's equilibria with its two neighbouring solids. In rev-vdW-DF2's tests of this slab with Cl, CO and an adatom, a finer k-mesh than the energies' moved an energy of adsorption by up to 0.02 eV (2.5%), a wider cell (where the site was the same) by 0.009 eV (1.1%), and more held layers by 0.01 eV (1.2%), where the percentages are of those energies' mean size.", "method": "Plane-wave PAW DFT in our DFT code. rev-vdW-DF2 made the structures and vibrations, from starts that learned potentials proposed, and r²SCAN+rVV10, optB88-vdW and RPBE are single points on those structures. optB88-vdW is close kin to rev-vdW-DF2, so their agreement shows little, and RPBE has no dispersion, so it binds large fragments too weakly. A star marks what is adsorbed. Each fragment is alone in its cell on a clean face, where a film that grows is crowded and rough. Energies are electronic, with no zero-point energy unless they say so. The slab is Ni36Si72, with its lowest 54 atoms held, in a cell of 1.15 nm² by 27.5 Å, with a dipole correction. Its k-mesh is 2×2 shifted for structures and 3×3 shifted for energies, which are extrapolated from a Gaussian smearing of 0.2 eV. Each energy had a search for lower electronic states. rev-vdW-DF2's also tested for a magnet, and the other methods have spin only where it found one. Wavenumbers are with the slab held still, so by the reduced mass the stretch of a bond to one of its atoms is too low, by up to about half where that atom is much the lighter. Reactants and products are each at their lowest found, and apart, from runs that aren't among those timed here. Atoms count as bonded within 1.22 times the sum of their covalent radii plus 0.1 Å, and hollows of different stacking aren't told apart.", "search": "The learned potential PET-MAD began 18 scans and 40 guesses with the bonds half made, and refined the lowest, which it also tried at 24 other places. Another learned potential climbed from 32 copies of the lowest tops. DFT tried 2 of the lowest paths, and a lower one may exist. Moves between sites and conformers are taken to be faster than the step. One calculator jumped between all these structures, which is the likely cause of any warning on its trajectory's energy.", "known_errors": ["Against 15 barriers of small molecules on Ru, Rh, Ir and NiAl, derived from measurements (three are those of functionals that match molecular beams, one of them RPBE), the mean absolute error was 0.41 eV (46% of the mean size) in rev-vdW-DF2, 0.50 (55%) in r²SCAN+rVV10, 0.35 (39%) in optB88-vdW and 0.16 (18%) in RPBE. On average rev-vdW-DF2 put the 7 from the gas 0.56 eV (77%) too low, the 5 splittings on the surface 0.29 eV (31%) too low and the 3 recombinations 0.28 eV (22%) too high. In rev-vdW-DF2, 29 differences between them of over 0.2 eV (0.87 on average) were 58% off, and 86% had the right sign. So rev-vdW-DF2 missed our pass mark (0.2 eV and 25%, with differences under 50% off and 85% right in sign). RPBE met it. Trends between faces are barely tested. No measured case had a halogen, a precursor or a large ligand, or was on Mo or a silicide.", "A random 162 steps were searched again on PET-MAD alone, about three times as hard and from another seed. In rev-vdW-DF2 its top was over 0.1 eV lower (about 14% of a typical barrier) in 24, and that much higher in 11. Only 10 of the lower ones were converged saddles that lead to the products, and those were at most 0.5 eV lower.", "As a test of the program alone, VASP made r²SCAN+rVV10 single points on the same structures for 1099 steps of smaller fragments without spin. Its barriers differed from our DFT code's by a mean 0.004 eV (0.6% of their mean size), and by at most 0.03."], "outcome": "The top is a saddle that was converged on DFT's forces, with a negative curvature along its mode. DFT relaxations from its two sides gave the structures before and after it. Those could stop at 0.05 eV/Å, so either may be a shelf and no true minimum.", "top_above_the_reactants_eV": {"rev-vdW-DF2": 1.38, "r²SCAN+rVV10": 1.49, "optB88-vdW": 1.45, "RPBE": 1.61, "range": "0.23 eV, 16% of their mean size (0.11 eV without RPBE)"}, "reaction_energy_eV": {"rev-vdW-DF2": 0.37, "r²SCAN+rVV10": 0.29, "optB88-vdW": 0.42, "RPBE": 0.61, "range": "0.32 eV, 76% of their mean size (0.13 eV without RPBE)", "signs": "agree"}, "rates": {"about": "By transition-state theory, at kT/h over the highest in free energy of the top and the two sides, with no tunnelling, diffusion or count of equivalent paths. Where two fragments meet, a constant is per site, and is to be multiplied by both coverages. The adsorbate's atoms vibrate harmonically on a rigid slab, with imaginary modes and those under 50 cm⁻¹ raised to that, which understates the entropy of what is loosely bound.", "°C": [200, 300, 400], "forward": {"rev-vdW-DF2_zero_point_change_to_the_top_eV": -0.18, "rev-vdW-DF2_prefactor_over_the_top_at_300_°C_per_s": "5.6e+11", "log10_rate_constant_per_s": {"rev-vdW-DF2": [-1.0, 1.2, 2.8], "r²SCAN+rVV10": [-2.2, 0.3, 2.0], "optB88-vdW": [-1.8, 0.6, 2.3], "RPBE": [-3.5, -0.8, 1.0], "range": [2.5, 2.0, 1.8], "range_without_RPBE": [1.2, 0.9, 0.8]}}, "backward": {"rev-vdW-DF2_zero_point_change_to_the_top_eV": -0.09, "rev-vdW-DF2_prefactor_over_the_top_at_300_°C_per_s": "9.8e+12", "log10_rate_constant_per_s": {"rev-vdW-DF2": [3.2, 5.0, 6.2], "r²SCAN+rVV10": [1.1, 3.3, 4.8], "optB88-vdW": [3.0, 4.8, 6.0], "RPBE": [3.3, 5.0, 6.3], "range": [2.2, 1.7, 1.5], "range_without_RPBE": [2.1, 1.7, 1.4]}}}, "in_rev-vdW-DF2": {"apart": {"CH2CH*": "C to 1 Si", "C2H2*": "C to 1 Ni and 1 Si (×2)", "H*": "H to 1 Si"}, "along_the_path": {"before": {"eV_against_the_top_on_the_structures_mesh": -1.32, "parting_C3–H5_Å": 1.1, "bonded": "C to 1 Ni and 1 Si; C to 1 Si"}, "top": {"eV_against_the_top_on_the_structures_mesh": 0.0, "parting_C3–H5_Å": 1.81, "bonded": "C to 1 Ni and 1 Si; C to 1 Si; H to 1 Si"}, "after": {"eV_against_the_top_on_the_structures_mesh": -1.0, "parting_C3–H5_Å": 4.07, "bonded": "C to 1 Ni and 1 Si (×2); H to 1 Si"}}, "at_the_top": {"bonds_to_the_slab_Å": {"C1–Si(s)": [1.9], "C1–Ni(s)": [2.2], "C3–Si(s)": [1.91], "H5–Si(s)": [1.66]}, "own_bonds_Å": {"C1–H2": 1.1, "C1–C3": 1.43, "C3–H4": 1.1}, "bader_charge_e": -1.69, "bader_charges_e": {"C1": -0.77, "H2": 0.04, "C3": -0.66, "H4": 0.04, "H5": -0.35}, "work_function_eV": {"clean": 4.74, "with_it": 4.51}, "d_band_centre_of_the_bonded_atoms_when_clean_eV": -2.67, "largest_move_of_a_slab_atom_Å": 0.2, "wavenumbers_cm-1": "916i 214 279 380 495 573 692 770 846 1036 1143 1202 1281 2945 2985", "structure_Å": "C1 0.00 0.00 1.26; H2 0.36 -0.66 2.07; C3 -0.06 1.40 1.53; H4 0.09 1.73 2.57; H5 -1.78 1.96 1.35; Ni(s) 0.89 0.10 -0.75; Si(s) -1.09 -0.92 0.01; Si(s) 0.67 2.35 0.04; Si(s) -2.82 2.32 0.10"}}, "run_times": ["a search for a fragment's poses with the learned potential PET-MAD (113 atoms): 305 s on 16 vCPUs (AMD EPYC).", "a search for a step's saddles with the learned potential PET-MAD (113 atoms): 2,423 s on 16 vCPUs (AMD EPYC).", "rev-vdW-DF2 search for a saddle and its ends in our DFT code, with the learned potential PET-MAD choosing the steps (113 atoms): 817 s on 16 vCPUs (AMD EPYC).", "rev-vdW-DF2 relaxation of a slab in our DFT code (108 atoms): 33 s on 16 vCPUs (AMD EPYC).", "rev-vdW-DF2 single point on a slab in our DFT code, with a search for lower electronic states, 3 runs (108 to 113 atoms): 26 to 473 s each on 16 vCPUs (AMD EPYC).", "r²SCAN+rVV10 single point on a slab in our DFT code, with a search for lower electronic states, 2 runs (108 to 113 atoms): 128 to 259 s each on 16 vCPUs (AMD EPYC).", "optB88-vdW single point on a slab in our DFT code, with a search for lower electronic states, 2 runs (108 to 113 atoms): 47 to 99 s each on 16 vCPUs (AMD EPYC).", "RPBE single point on a slab in our DFT code, with a search for lower electronic states, 2 runs (108 to 113 atoms): 38 to 45 s each on 16 vCPUs (AMD EPYC).", "searches for saddles and their ends with a learned potential, and not DFT (113 atoms): 23 s on one shared H100.", "rev-vdW-DF2 force constants of an adsorbate by finite differences in our DFT code (113 atoms): 652 s on 16 vCPUs (AMD EPYC)."]}